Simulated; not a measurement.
{"title": "First ligand exchange, on hydroxylated β-Ga₂O₃(010), with 5.8 terminal OH and 5.8 bridging OH per nm²: InMe₂(dmp) binds at O–H and loses Me as CH₄", "sort": "first ligand exchange", "process": "Steps of this sort occur in a precursor's half-cycle of atomic layer deposition. These molecules and this surface are one of many combinations that were calculated for comparison, and need not be a working process.", "equation": "O–H* + InMe₂(dmp) → O–InMe(dmp)* + CH₄", "notation": "A star marks what is bound to the surface. Me is methyl and dmp is 3-dimethylaminopropyl.", "surface": "hydroxylated β-Ga₂O₃(010), with 5.8 terminal OH and 5.8 bridging OH per nm²", "molecules": ["InMe₂(dmp), (3-dimethylaminopropyl)dimethylindium (DADI)", "CH₄, methane"], "series": [{"series": "on several surfaces: InMe₂(dmp) binds at X–H and loses Me as CH₄", "what_changes": "the surface", "here": "hydroxylated β-Ga₂O₃(010), with 5.8 terminal OH and 5.8 bridging OH per nm²"}, {"series": "on hydroxylated β-Ga₂O₃(010), with 5.8 terminal OH and 5.8 bridging OH per nm²: a precursor of In binds at O–H and loses Me as CH₄", "what_changes": "the rest of the precursor", "here": "InMe₂(dmp)"}], "method": {"slab": "The slab was cut from the bulk crystal, with 6 planes, of which the lowest 2 are held. Water was split on it, at places that were sought with the learned potential PET-MAD and ranked in r²SCAN+rVV10. Its back has the same ending, which is held too. The cell has r²SCAN+rVV10's own lattice constants. For this record DFT relaxed all but the 64 held atoms of the slab's 168 (Ga₄₈H₃₂O₈₈), in a periodic cell of 11.59 by 12.21 Å at 104° (1.37 nm²) that is 30 Å high.", "dft": "Plane-wave PAW DFT in our DFT code, with a cutoff of 540 eV (around which the plane waves fade out), the Γ point alone, Gaussian smearing of 0.01 eV and a dipole correction. Each gas is one molecule in a box, at the same cutoff. Structures were converged on r²SCAN+rVV10's own forces, to 0.03 eV/Å unless a doubt says otherwise, by our optimiser, in which a learned potential only chooses the next point. Each energy is then a single point with a search for lower electronic states, magnetic ones included. The values in HSE06-D3(BJ), rev-vdW-DF2, RPBE and ωB97M-V are such single points on r²SCAN+rVV10's structures, and not those methods' own minima or saddles. RPBE has no dispersion term, so can put a state that dispersion binds, as it does a large adsorbed molecule, far too high.", "search": "Paths were searched with the potential PET-MAD (PET-MAD-S 1.6, learned from r²SCAN without spin), with D3(BJ) added. From 32 choices of reacting atoms it relaxed 266 poses with the bonds half made, tried to climb from 34 of them to saddles, and drove the bonds from 20 other starts, and found 43 paths, repeats included. The choices were of these sorts: at an OH bonded to one Ga, with that group's own hydrogen; at an OH bonded to one Ga, with the proton of a neighbour, an OH bonded to one Ga; at an OH bonded to one Ga, with the proton of a neighbour, an OH bonded to two Ga; at an OH bonded to two Ga, with that group's own hydrogen, from a start that also touches an OH bonded to one Ga; at an OH bonded to one Ga, with that group's own hydrogen, from a start that also touches an OH bonded to two Ga. A second learned potential made 192 further searches for saddles and relaxed 200 poses of the adsorbed gas. 10 of the lowest paths were then tried in DFT. The record gives one that runs downhill from the gas if there is one, and otherwise the lowest, preferring those without side reactions. Each saddle has a negative curvature in DFT, and was followed down on both sides. A lower path, or another reaction altogether, may exist. Any barrier between the gas and the path's start wasn't searched for in DFT.", "zero_point_terms": "They are harmonic, from the vibrations of 20 atoms at and around the reacting bonds, with all the others held. Each is for r²SCAN+rVV10's own states, and needn't suit a method whose value is between others. None is given for a value whose free molecule isn't wholly among those atoms.", "warnings": "The optimiser's points go through the program's interface for dynamics, which can warn of a trajectory's energy whenever the search jumps to an unrelated structure. A real change of electronic state at a given structure shows against its single point, and is then listed as a doubt."}, "known_errors": ["This sort of step missed our check against measurements. Against 4 measured apparent activation energies, of silanes with silica's OH and of water with Al–CH₃, with zero-point terms added, r²SCAN+rVV10 was off by 0.27 eV on average (31% of their mean size), and too low in 2. On the same structures the error was 0.26 eV (30%) in HSE06-D3(BJ), 0.28 eV (33%) in rev-vdW-DF2, 0.48 eV (56%) in RPBE. Of 5 differences over 0.3 eV between those cases, r²SCAN+rVV10 had the right sign in 3, and was off by 0.45 eV (55%) on average. One reference was measured in supercritical CO₂, and one is our slope through two measured rates. No barrier of a metal precursor, or on a nitride, was checked. As a rough test of energies, one molecule's ligand exchanges in r²SCAN+rVV10 released this share of a whole cycle's measured heat, which includes the film's condensation: 72% for Al₂O₃.", "In 97 random steps of this kind, searched with one potential, a second search with twice the tries found a path more than 0.1 eV lower, or one with no barrier, in 16, where barriers averaged 0.9 eV. Three slower ones hadn't ended, and neither search can find a mechanism that wasn't among its routes.", "On our structures, mostly of non-metals, VASP's single points repeated 133 of r²SCAN+rVV10's barriers to 0.008 eV on average (1% of their mean size), and 159 reaction energies to 0.012 eV (1%). A finer k-mesh moved such values by under 0.01 eV on average (under 1%), and by 0.17 eV at most.", "Energies are electronic ones, extrapolated to no smearing, with no zero-point, thermal or entropy terms and no spin–orbit coupling. They hold for this slab and coverage, and the slab's size wasn't varied for this case."], "doubts": ["Some of these results are doubtful; see the notes after them."], "reacting_bonds": {"site_and_mechanism": "at an OH bonded to one Ga, with that group's own hydrogen, from a start that also touches an OH bonded to two Ga (as the search began, since a pair that it drew together doesn't meet on the path)", "bonds_to_form": ["H162–C170", "In169–O156"], "bonds_to_break": ["O156–H162", "In169–C170"], "pairs_that_the_search_drew_together": ["In169–O138"]}, "outcome": "One saddle was found on the path.", "values": [{"quantity": "barrier", "definition": "The energy of the saddle less that of the adsorbed complex. The path itself starts 0.40 eV above the latter, and no barrier between those two was calculated.", "eV": null}, {"quantity": "saddle's energy from the gas", "definition": "The energy of the saddle less that of the reactants apart. It's negative where the saddle lies below the gas's level.", "eV": null}, {"quantity": "reverse barrier", "definition": "The energy of the saddle less that of the path's end.", "eV": null}, {"quantity": "largest rise", "definition": "Each method's own largest rise from one state to a later one, between the reactants and the products, among the states that it calculated. In r²SCAN+rVV10 it's from the adsorbed complex to the saddle.", "eV": null}, {"quantity": "adsorption energy", "definition": "The energy of the adsorbed complex less that of the reactants apart. It's negative where the gas binds, before it reacts. Only places near the reacting sites were searched.", "eV": {"r²SCAN+rVV10": -0.95, "HSE06-D3(BJ)": -0.92, "rev-vdW-DF2": -0.69, "RPBE": 0.57, "ωB97M-V": -1.0}, "agreement": "The slab's 4 methods with dispersion agree on the sign, and span 0.31 eV, or 33% of r²SCAN+rVV10's value. RPBE, without dispersion, has the opposite sign to r²SCAN+rVV10."}, {"quantity": "reaction energy", "definition": "The energy of the products apart less that of the reactants apart. It's negative where the step releases energy. The surface after was relaxed from this path's end, and may not be in its lowest form.", "eV": {"r²SCAN+rVV10": -1.73, "HSE06-D3(BJ)": -1.63, "rev-vdW-DF2": -1.59, "RPBE": -0.77, "ωB97M-V": -1.66}, "agreement": "The slab's 4 methods with dispersion agree on the sign, and span 0.14 eV, or 8% of r²SCAN+rVV10's value. RPBE, without dispersion, has the same sign as r²SCAN+rVV10."}, {"quantity": "reaction energy to the lowest product found", "definition": "The same equation's energy, to the lowest product of a separate search over sites and conformers, which a learned potential proposed and DFT relaxed. No path to that product was calculated. This case's series take this value. Its route or site, before it relaxed: at an OH bonded to one Ga, with the proton of a neighbour, an OH bonded to two Ga. In it O139 is bonded to Ga144 and Ga119; O160 is bonded to H165, Ga144 and In169; In169 is bonded to C174, C178, O157, O160 and N181.", "eV": {"r²SCAN+rVV10": -1.79, "HSE06-D3(BJ)": -1.7, "rev-vdW-DF2": -1.6, "RPBE": -0.79, "ωB97M-V": -1.68}, "agreement": "The slab's 4 methods with dispersion agree on the sign, and span 0.19 eV, or 11% of r²SCAN+rVV10's value. RPBE, without dispersion, has the same sign as r²SCAN+rVV10."}, {"quantity": "reaction energy before anything leaves", "definition": "The energy of the path's end less that of the reactants apart.", "eV": {"r²SCAN+rVV10": -1.97, "HSE06-D3(BJ)": -1.85, "rev-vdW-DF2": -1.76, "RPBE": -0.52, "ωB97M-V": -1.92}, "agreement": "The slab's 4 methods with dispersion agree on the sign, and span 0.21 eV, or 11% of r²SCAN+rVV10's value. RPBE, without dispersion, has the same sign as r²SCAN+rVV10."}, {"quantity": "desorption energy of what leaves", "definition": "The energy of the products apart less that of the path's end. It includes the surface's relaxation afterwards, and no barrier to it was searched for.", "eV": {"r²SCAN+rVV10": 0.24, "HSE06-D3(BJ)": 0.22, "rev-vdW-DF2": 0.17, "RPBE": -0.25, "ωB97M-V": 0.26}, "agreement": "The slab's 4 methods with dispersion agree on the sign, and span 0.09 eV, or 38% of r²SCAN+rVV10's value. RPBE, without dispersion, has the opposite sign to r²SCAN+rVV10.", "zero_point_term_to_add_eV": {"r²SCAN+rVV10": -0.05}}], "notes": ["No rate is given, since the barrier or the vibrations that were calculated don't support one."], "states": {"about": "All of these are r²SCAN+rVV10's, unless a key names another method. An atom's number is its place in the cell, and a bonded neighbour is any atom within about 1.3 times the sum of the covalent radii, which at a saddle can be a mere contact. Energies count from the surface before the step, with any arriving gas far away. An imaginary wavenumber is from DFT's curvature along a direction that the optimiser's model gave, so its size is a lower limit. Stiff vibrations are the harmonic ones above 1300 cm⁻¹, of the atoms around the reacting bonds alone. A slab's gap and edges are those of the whole thin slab at its k-points, surface states and underside included, so they aren't the material's own. Where a molecule has no bound empty level, its LUMO is a state of its box. The dipole is the whole cell's, and is positive where its positive end is on top.", "in_order": [{"state": "the surface before the step", "is": "a minimum", "lengths_Å": {"O156–H162": 0.96}, "stiff_vibrations_per_cm": [2995, 3828], "bonded_neighbours_Å": {"O138": "H150 1.00, Ga118 1.88, Ga126 1.93", "O156": "H162 0.96, Ga128 1.86", "H162": "O156 0.96"}, "bader_charges_e": {"O138": -1.3, "O156": -1.25, "H162": 0.57}, "gap_eV": {"r²SCAN+rVV10": 3.46, "HSE06-D3(BJ)": 4.69}, "band_edges_from_the_vacuum_eV": {"r²SCAN+rVV10": {"highest_filled": -6.92, "lowest_empty": -3.46}, "HSE06-D3(BJ)": {"highest_filled": -7.78, "lowest_empty": -3.09}}, "dipole_e_Å": -0.04}, {"state": "the arriving gas", "is": "a molecule of InC₇H₁₈N", "lengths_Å": {"In169–C170": 2.18}, "bonded_neighbours_Å": {"In169": "C174 2.18, C170 2.18, C178 2.20, N181 2.41", "C170": "H173 1.09, H171 1.09, H172 1.09, In169 2.18"}, "bader_charges_e": {"In169": 1.26, "C170": -0.37}, "homo_lumo_gap_eV": {"r²SCAN+rVV10": 4.9, "HSE06-D3(BJ)": 5.14}}, {"state": "the adsorbed complex", "is": "a minimum off the path, the lowest that was found with the gas whole, which may lie at another site", "energy_eV": -0.95, "lengths_Å": {"In169–C170": 2.21, "In169–O155": 2.88, "H171–Ga126": 2.78}, "bonded_neighbours_Å": {"Ga126": "O106 1.87, O131 1.88, O154 1.89, O138 1.94, O114 2.08", "O155": "H161 0.96, Ga127 1.87", "In169": "C174 2.18, C178 2.20, C170 2.21, N181 2.45", "C170": "H171 1.09, H172 1.09, H173 1.09, In169 2.21", "H171": "C170 1.09"}, "bader_charges_e": {"Ga126": 1.99, "O155": -1.25, "In169": 1.3, "C170": -0.37, "H171": -0.04, "sum over the atoms from the gas": 0.02}, "gap_eV": {"r²SCAN+rVV10": 2.12, "HSE06-D3(BJ)": 2.99}, "dipole_e_Å": 0.33}, {"state": "the path's start", "is": "a minimum", "energy_eV": -0.55, "lengths_Å": {"H162–C170": 2.31, "In169–O156": 3.67, "O156–H162": 0.97, "In169–C170": 2.23, "In169–O138": 4.04}, "other_bonds_since_the_reactants": "O154–In169 formed, and In169–N181 parted"}, {"state": "the saddle", "is": "a saddle", "energy_eV": -0.24, "lengths_Å": {"H162–C170": 1.55, "In169–O156": 3.33, "O156–H162": 1.13, "In169–C170": 2.46, "In169–O138": 3.78}, "angles_deg": {"O156–H162–C170": 163, "In169–C170–H162": 74, "H162–O156–In169": 38, "C170–In169–O156": 52}, "imaginary_wavenumber_per_cm": 494, "bonded_neighbours_Å": {"O138": "Ga118 1.81, Ga126 1.84", "O156": "H150 1.01, H162 1.13, Ga128 1.91", "H162": "O156 1.13", "In169": "C174 2.16, C178 2.17, C170 2.46, O154 2.28", "C170": "H172 1.10, H173 1.10, H171 1.10, In169 2.46"}, "bader_charges_e": {"O138": -1.29, "O156": -1.26, "H162": 0.53, "In169": 1.39, "C170": -0.46}, "gap_eV": {"r²SCAN+rVV10": 1.85, "HSE06-D3(BJ)": 2.76}, "dipole_e_Å": 0.15, "other_bonds_since_the_reactants": "H150–O156 and O154–In169 formed, and O138–H150 parted"}, {"state": "the path's end", "is": "a minimum", "energy_eV": -1.97, "lengths_Å": {"H162–C170": 1.09, "In169–O156": 2.42, "O156–H162": 2.73, "In169–C170": 4.37, "In169–O138": 3.32}, "bonded_neighbours_Å": {"O138": "Ga118 1.80, Ga126 1.83", "O156": "H150 0.98, Ga128 1.88, In169 2.42", "H162": "C170 1.09", "In169": "C174 2.15, C178 2.16, O154 2.25, O156 2.42, N181 2.63", "C170": "H173 1.09, H162 1.09, H171 1.09, H172 1.09"}, "bader_charges_e": {"O138": -1.3, "O156": -1.27, "H162": 0.02, "In169": 1.44, "C170": -0.01}, "gap_eV": {"r²SCAN+rVV10": 2.84, "HSE06-D3(BJ)": 3.8}, "dipole_e_Å": 0.53, "other_bonds_since_the_reactants": "H150–O156 and O154–In169 formed, and O138–H150 parted"}, {"state": "the surface after the step", "is": "a minimum", "lengths_Å": {"In169–O156": 2.39, "In169–O138": 3.35}, "bonded_neighbours_Å": {"O138": "Ga118 1.80, Ga126 1.83", "O156": "H150 0.98, Ga128 1.88, In169 2.39", "In169": "C174 2.15, C178 2.16, O154 2.26, O156 2.39, N181 2.61"}, "bader_charges_e": {"O138": -1.3, "O156": -1.27, "In169": 1.44}, "gap_eV": {"r²SCAN+rVV10": 2.83, "HSE06-D3(BJ)": 3.79}, "band_edges_from_the_vacuum_eV": {"r²SCAN+rVV10": {"highest_filled": -5.53, "lowest_empty": -2.71}, "HSE06-D3(BJ)": {"highest_filled": -6.12, "lowest_empty": -2.33}}, "dipole_e_Å": 0.54, "other_bonds_since_the_reactants": "H150–O156 and O154–In169 formed, and O138–H150 parted"}, {"state": "the leaving gas", "is": "a molecule of CH₄", "lengths_Å": {"H162–C170": 1.09}, "bonded_neighbours_Å": {"H162": "C170 1.09", "C170": "H173 1.09, H162 1.09, H171 1.09, H172 1.09"}, "bader_charges_e": {"H162": 0.0, "C170": 0.02}, "homo_lumo_gap_eV": {"r²SCAN+rVV10": 9.74, "HSE06-D3(BJ)": 10.18}}]}, "structures": {"about": "Positions in Å of the reacting groups and the atoms that hold them, with the vacuum along +z. The slab is periodic in its plane, so two bonded atoms may be printed a cell apart. The minima and saddles are r²SCAN+rVV10's.", "the path's start": "Ga118 8.59 6.97 14.13; Ga126 8.99 4.02 15.52; Ga128 11.30 7.86 15.53; O138 8.66 5.91 15.67; H150 9.17 6.44 16.35; O154 10.22 4.17 16.96; O156 10.15 7.67 16.96; H162 10.58 7.37 17.78; In169 10.17 4.79 19.24; C170 11.96 6.13 19.16; H171 11.77 7.20 19.34; H172 12.50 6.04 18.21; H173 12.65 5.81 19.94; C174 10.75 2.80 19.90; H175 11.84 2.73 19.99; H176 10.30 2.57 20.86; H177 10.41 2.04 19.18; C178 8.29 5.90 19.19; C179 7.00 5.19 18.81; C180 6.46 4.28 19.91; N181 7.34 3.18 20.26; C182 7.40 2.20 19.20; C183 6.91 2.55 21.50; H184 8.17 6.36 20.18; H185 8.46 6.74 18.51; H186 6.20 5.92 18.59; H187 7.12 4.61 17.88; H188 6.31 4.89 20.81; H189 5.45 3.89 19.63; H190 6.39 1.82 18.93; H191 8.01 1.35 19.51; H192 7.85 2.61 18.30; H193 5.89 2.12 21.42; H194 6.90 3.29 22.31; H195 7.60 1.75 21.76", "the saddle": "Ga118 8.59 6.90 14.19; Ga126 8.98 4.11 15.53; Ga128 11.31 7.84 15.48; O138 8.69 5.92 15.70; H150 9.52 6.95 16.68; O154 10.18 4.20 17.06; O156 10.19 7.63 17.02; H162 10.74 7.14 17.88; In169 10.00 5.09 19.15; C170 11.84 6.71 18.88; H171 12.08 7.77 18.75; H172 12.62 6.13 18.38; H173 11.97 6.55 19.96; C174 11.32 3.60 20.02; H175 12.34 3.78 19.68; H176 11.30 3.63 21.11; H177 11.00 2.61 19.69; C178 8.17 6.26 19.14; C179 6.94 5.39 18.94; C180 6.82 4.32 20.01; N181 7.94 3.38 19.96; C182 7.73 2.35 18.95; C183 8.17 2.75 21.26; H184 8.11 6.78 20.10; H185 8.25 7.02 18.37; H186 6.02 6.00 18.95; H187 6.97 4.92 17.94; H188 6.83 4.80 20.99; H189 5.86 3.77 19.93; H190 6.86 1.72 19.19; H191 8.61 1.71 18.87; H192 7.57 2.80 17.97; H193 7.29 2.18 21.60; H194 8.40 3.51 22.00; H195 9.01 2.06 21.19", "the path's end": "Ga118 8.59 6.91 14.18; Ga126 8.97 4.11 15.50; Ga128 11.30 7.83 15.55; O138 8.65 5.90 15.68; H150 9.49 7.20 16.74; O154 10.17 4.26 17.03; O156 10.31 7.56 17.13; H162 12.13 9.04 18.53; In169 10.00 5.75 18.71; C170 13.17 8.75 18.69; H171 13.79 9.65 18.69; H172 13.48 8.09 17.88; H173 13.28 8.23 19.64; C174 12.03 5.45 19.36; H175 12.70 5.82 18.58; H176 12.26 5.96 20.29; H177 12.19 4.38 19.50; C178 7.93 6.31 18.85; C179 7.09 5.06 19.07; C180 7.59 4.25 20.26; N181 8.95 3.73 20.02; C182 8.90 2.47 19.27; C183 9.66 3.52 21.28; H184 7.78 7.02 19.67; H185 7.66 6.81 17.92; H186 6.04 5.32 19.25; H187 7.09 4.44 18.16; H188 7.64 4.91 21.13; H189 6.92 3.42 20.50; H190 8.41 1.68 19.85; H191 9.92 2.14 19.03; H192 8.37 2.60 18.33; H193 9.13 2.80 21.93; H194 9.76 4.46 21.81; H195 10.66 3.12 21.08"}, "notes_on_the_results": {"doubts": ["By the path's end, O138–H150 parted too. The equation doesn't show that, and the energies include it.", "Another proposed path, which might be lower, came to nothing in DFT. What stays took another site.", "The path starts where In169–N181 parted already. No path up to there was converged, so a higher saddle may come first."]}, "run_times": ["search for the step's paths with the learned potential PET-MAD and D3(BJ) (195 atoms): 12,782 s on 16 vCPUs (AMD EPYC).", "first guesses at the step's saddles with the learned potential PET-MAD and D3(BJ) (195 atoms): 593 s on 16 vCPUs (Intel Xeon).", "searches for saddles and their ends with a learned potential, and not DFT, 3 runs (195 atoms): 52 to 266 s each on one shared H100.", "turning groups about their bonds, with no energies: 5 s on 4 vCPUs (AMD EPYC).", "relaxations with a learned potential, and not DFT, 2 runs (190 to 195 atoms): 42 to 58 s each on one shared H100.", "checks of the proposed structures with the learned potential PET-MAD and D3(BJ), 2 runs (195 atoms): 67 to 484 s each on 8 vCPUs (AMD EPYC).", "r²SCAN+rVV10 relaxation in our DFT code, with the learned potential PET-MAD choosing the steps, 10 runs (168 to 195 atoms): 45 to 228 s each on 16 vCPUs (AMD EPYC, Intel Xeon).", "r²SCAN+rVV10 single point in our DFT code, with a search for lower electronic states, 13 runs (168 to 195 atoms): 86 to 342 s each on 16 vCPUs (AMD EPYC, Intel Xeon).", "r²SCAN+rVV10 relaxation of a molecule in our DFT code, with the learned potential PET-MAD choosing the steps, 3 runs (5 to 27 atoms): 16 to 97 s each on 8 vCPUs (AMD EPYC, Intel Xeon).", "r²SCAN+rVV10 single point of a molecule in our DFT code, with a search for lower electronic states, 3 runs (5 to 27 atoms): 24 to 103 s each on 8 vCPUs (AMD EPYC, Intel Xeon).", "r²SCAN+rVV10 search for saddles and their ends in our DFT code, with the learned potential PET-MAD choosing the steps, 3 runs (195 atoms): 1,928 to 7,707 s each on 16 vCPUs (AMD EPYC, Intel Xeon).", "search for the lowest product with the learned potential PET-MAD and D3(BJ) (195 atoms): 958 s on 16 vCPUs (AMD EPYC).", "rev-vdW-DF2 single point in our DFT code, with a search for lower electronic states, 2 runs (168 to 190 atoms): 69 to 334 s each on 16 vCPUs (AMD EPYC, Intel Xeon).", "RPBE single point in our DFT code, with a search for lower electronic states, 2 runs (168 to 190 atoms): 55 to 75 s each on 16 vCPUs (AMD EPYC).", "HSE06-D3(BJ) single point in our DFT code, with a search for lower electronic states (190 atoms): 29 s on one H100.", "ωB97M-V single point in our DFT code, with a search for lower electronic states (190 atoms): 53 s on one H100.", "rev-vdW-DF2 single point of a molecule in our DFT code, with a search for lower electronic states, 2 runs (5 to 27 atoms): 19 to 35 s each on 8 vCPUs (AMD EPYC).", "RPBE single point of a molecule in our DFT code, with a search for lower electronic states, 2 runs (5 to 27 atoms): 10 to 54 s each on 8 vCPUs (AMD EPYC, Intel Xeon).", "HSE06-D3(BJ) single point of a molecule in our DFT code, with a search for lower electronic states (27 atoms): 32 s on 16 vCPUs (AMD EPYC).", "ωB97M-V single point of a molecule in our DFT code, with a search for lower electronic states (27 atoms): 85 s on 16 vCPUs (AMD EPYC).", "HSE06-D3(BJ) single point of a molecule in our DFT code, with a search for lower electronic states (5 atoms): 17 s on 8 vCPUs (AMD EPYC).", "ωB97M-V single point of a molecule in our DFT code, with a search for lower electronic states (5 atoms): 50 s on 8 vCPUs (AMD EPYC).", "HSE06-D3(BJ) single point in our DFT code, with a search for lower electronic states (168 atoms): 19 s on one H200.", "ωB97M-V single point in our DFT code, with a search for lower electronic states (168 atoms): 32 s on one H200.", "rev-vdW-DF2 single points on 4 structures in our DFT code, with a search for lower electronic states (195 atoms): 433 s on 16 vCPUs (AMD EPYC).", "RPBE single points on 4 structures in our DFT code, with a search for lower electronic states (195 atoms): 333 s on 16 vCPUs (AMD EPYC).", "HSE06-D3(BJ) single points on 4 structures in our DFT code, with a search for lower electronic states (195 atoms): 113 s on one H100.", "ωB97M-V single points on 4 structures in our DFT code, with a search for lower electronic states (195 atoms): 165 s on one H100.", "r²SCAN+rVV10 force constants by finite differences in our DFT code, 5 runs (168 to 195 atoms): 626 to 5,061 s each on 16 vCPUs (AMD EPYC, Intel Xeon).", "r²SCAN+rVV10 force constants by finite differences in our DFT code, 2 runs (5 to 27 atoms): 90 to 707 s each on 8 vCPUs (AMD EPYC)."]}